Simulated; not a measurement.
{"step": "CH2OH* → HCHO* + H*", "face": "HfSi(210)", "about": "Part of a network of reactions for the thermal atomic layer deposition of HfSi on itself. The slab was cut from the crystal at rev-vdW-DF2's lattice (a = 6.878, b = 3.778, c = 5.234 Å), and is 6.0 Å thick, with its lowest 42% of atoms held and Si outermost. In rev-vdW-DF2 it had the lowest surface energy of 39 endings of 9 low-index faces that aren't polar, each in its smallest cell, at chemical potentials midway between those of the film's equilibria with its two neighbouring solids. In rev-vdW-DF2's tests of this slab with Cl, CO and an adatom, a finer k-mesh than the energies' moved an energy of adsorption by up to 0.004 eV (0.2%), a wider cell (where the site was the same) by 0.009 eV (0.5%), and more held layers by 0.07 eV (4.1%), where the percentages are of those energies' mean size.", "method": "Plane-wave PAW DFT in our DFT code. rev-vdW-DF2 made the structures and vibrations, from starts that learned potentials proposed, and r²SCAN+rVV10, optB88-vdW and RPBE are single points on those structures. optB88-vdW is close kin to rev-vdW-DF2, so their agreement shows little, and RPBE has no dispersion, so it binds large fragments too weakly. A star marks what is adsorbed. Each fragment is alone in its cell on a clean face, where a film that grows is crowded and rough. Energies are electronic, with no zero-point energy unless they say so. The slab is Hf24Si24, with its lowest 20 atoms held, in a cell of 1.07 nm² by 22.5 Å, with a dipole correction. Its k-mesh is 2×2 shifted for structures and 3×3 for energies, which are extrapolated from a Gaussian smearing of 0.2 eV. Each energy had a search for lower electronic states. rev-vdW-DF2's also tested for a magnet, and the other methods have spin only where it found one. Wavenumbers are with the slab held still, so by the reduced mass the stretch of a bond to one of its atoms is too low, by up to about half where that atom is much the lighter. Reactants and products are each at their lowest found, and apart, from runs that aren't among those timed here. Atoms count as bonded within 1.22 times the sum of their covalent radii plus 0.1 Å, and hollows of different stacking aren't told apart.", "search": "The learned potential PET-MAD began 18 scans and 40 guesses with the bonds half made, and refined the lowest, which it also tried at 24 other places. Another learned potential climbed from 32 copies of the lowest tops. DFT tried 3 of the lowest paths, and a lower one may exist. Moves between sites and conformers are taken to be faster than the step. One calculator jumped between all these structures, which is the likely cause of any warning on its trajectory's energy.", "known_errors": ["Against 15 barriers of small molecules on Ru, Rh, Ir and NiAl, derived from measurements (three are those of functionals that match molecular beams, one of them RPBE), the mean absolute error was 0.41 eV (46% of the mean size) in rev-vdW-DF2, 0.50 (55%) in r²SCAN+rVV10, 0.35 (39%) in optB88-vdW and 0.16 (18%) in RPBE. On average rev-vdW-DF2 put the 7 from the gas 0.56 eV (77%) too low, the 5 splittings on the surface 0.29 eV (31%) too low and the 3 recombinations 0.28 eV (22%) too high. In rev-vdW-DF2, 29 differences between them of over 0.2 eV (0.87 on average) were 58% off, and 86% had the right sign. So rev-vdW-DF2 missed our pass mark (0.2 eV and 25%, with differences under 50% off and 85% right in sign). RPBE met it. Trends between faces are barely tested. No measured case had a halogen, a precursor or a large ligand, or was on Mo or a silicide.", "A random 162 steps were searched again on PET-MAD alone, about three times as hard and from another seed. In rev-vdW-DF2 its top was over 0.1 eV lower (about 14% of a typical barrier) in 24, and that much higher in 11. Only 10 of the lower ones were converged saddles that lead to the products, and those were at most 0.5 eV lower.", "As a test of the program alone, VASP made r²SCAN+rVV10 single points on the same structures for 1099 steps of smaller fragments without spin. Its barriers differed from our DFT code's by a mean 0.004 eV (0.6% of their mean size), and by at most 0.03."], "outcome": "The top is a saddle that was converged on DFT's forces, with a negative curvature along its mode. DFT relaxations from its two sides gave the structures before and after it. Those could stop at 0.05 eV/Å, so either may be a shelf and no true minimum.", "top_above_the_reactants_eV": {"rev-vdW-DF2": 0.57, "r²SCAN+rVV10": 0.66, "optB88-vdW": 0.65, "RPBE": 0.74, "range": "0.17 eV, 26% of their mean size (0.09 eV without RPBE)"}, "reaction_energy_eV": {"rev-vdW-DF2": -0.76, "r²SCAN+rVV10": -0.76, "optB88-vdW": -0.74, "RPBE": -0.58, "range": "0.18 eV, 25% of their mean size (0.02 eV without RPBE)", "signs": "agree"}, "rates": {"about": "By transition-state theory, at kT/h over the highest in free energy of the top and the two sides, with no tunnelling, diffusion or count of equivalent paths. Where two fragments meet, a constant is per site, and is to be multiplied by both coverages. The adsorbate's atoms vibrate harmonically on a rigid slab, with imaginary modes and those under 50 cm⁻¹ raised to that, which understates the entropy of what is loosely bound.", "°C": [200, 300, 400], "forward": {"rev-vdW-DF2_zero_point_change_to_the_top_eV": -0.2, "rev-vdW-DF2_prefactor_over_the_top_at_300_°C_per_s": "3.2e+12", "log10_rate_constant_per_s": {"rev-vdW-DF2": [8.5, 9.2, 9.7], "r²SCAN+rVV10": [7.6, 8.5, 9.1], "optB88-vdW": [7.7, 8.6, 9.2], "RPBE": [6.7, 7.7, 8.5], "range": [1.8, 1.5, 1.2], "range_without_RPBE": [0.9, 0.7, 0.6]}}, "backward": {"rev-vdW-DF2_zero_point_change_to_the_top_eV": -0.03, "rev-vdW-DF2_prefactor_over_the_top_at_300_°C_per_s": "7.4e+12", "log10_rate_constant_per_s": {"rev-vdW-DF2": [-1.0, 1.4, 3.2], "r²SCAN+rVV10": [-1.9, 0.7, 2.5], "optB88-vdW": [-1.6, 0.9, 2.7], "RPBE": [-0.9, 1.6, 3.3], "range": [1.0, 0.9, 0.8], "range_without_RPBE": [0.9, 0.7, 0.7]}}}, "in_rev-vdW-DF2": {"apart": {"CH2OH*": "C to 1 Si; O to 1 Hf", "HCHO*": "C to 2 Hf and 1 Si; H to 1 Hf; O to 1 Hf", "H*": "H to 2 Hf"}, "along_the_path": {"before": {"eV_against_the_top_on_the_structures_mesh": -0.43, "parting_O4–H5_Å": 0.99, "bonded": "C to 2 Hf; O to 1 Hf"}, "top": {"eV_against_the_top_on_the_structures_mesh": 0.0, "parting_O4–H5_Å": 1.33, "bonded": "C to 2 Hf; O to 1 Hf; H to 1 Hf and 1 Si"}, "after": {"eV_against_the_top_on_the_structures_mesh": -0.57, "parting_O4–H5_Å": 2.54, "bonded": "C to 2 Hf; O to 1 Hf; H to 1 Si"}}, "at_the_top": {"bonds_to_the_slab_Å": {"C1–Hf(s)": [2.44, 2.62], "O4–Hf(s)": [2.16], "H5–Si(s)": [1.76], "H5–Hf(s)": [2.23]}, "own_bonds_Å": {"C1–H2": 1.13, "C1–H3": 1.09, "C1–O4": 1.4}, "bader_charge_e": -0.86, "bader_charges_e": {"C1": 0.07, "H2": -0.02, "H3": 0.05, "O4": -1.01, "H5": 0.05}, "work_function_eV": {"clean": 4.4, "with_it": 4.45}, "d_band_centre_of_the_bonded_atoms_when_clean_eV": 1.42, "largest_move_of_a_slab_atom_Å": 0.18, "wavenumbers_cm-1": "1208i 153 191 329 336 468 617 902 973 1108 1152 1175 1344 2676 3025", "structure_Å": "C1 0.00 0.00 1.30; H2 -1.04 -0.39 1.51; H3 0.74 -0.66 1.76; O4 0.18 1.31 1.77; H5 -0.93 1.83 1.24; Hf(s) -1.36 -0.74 -0.82; Hf(s) 0.68 1.71 -0.29; Si(s) -2.17 1.84 -0.01"}}, "run_times": ["a search for a fragment's poses with the learned potential PET-MAD (53 atoms): 195 s on 16 vCPUs (Intel Xeon).", "a search for a step's saddles with the learned potential PET-MAD (53 atoms): 539 s on 16 vCPUs (AMD EPYC).", "rev-vdW-DF2 search for a saddle and its ends in our DFT code, with the learned potential PET-MAD choosing the steps (53 atoms): 830 s on 16 vCPUs (Intel Xeon).", "rev-vdW-DF2 relaxation of a slab in our DFT code (48 atoms): 69 s on 16 vCPUs (Intel Xeon).", "rev-vdW-DF2 single point on a slab in our DFT code, with a search for lower electronic states, 3 runs (48 to 53 atoms): 25 to 308 s each on 16 vCPUs (AMD EPYC, Intel Xeon).", "r²SCAN+rVV10 single point on a slab in our DFT code, with a search for lower electronic states, 2 runs (48 to 53 atoms): 90 to 145 s each on 16 vCPUs (AMD EPYC, Intel Xeon).", "optB88-vdW single point on a slab in our DFT code, with a search for lower electronic states, 2 runs (48 to 53 atoms): 50 s each on 16 vCPUs (AMD EPYC).", "RPBE single point on a slab in our DFT code, with a search for lower electronic states, 2 runs (48 to 53 atoms): 24 to 34 s each on 16 vCPUs (AMD EPYC, Intel Xeon).", "searches for saddles and their ends with a learned potential, and not DFT (53 atoms): 14 s on one shared H100.", "rev-vdW-DF2 force constants of an adsorbate by finite differences in our DFT code (53 atoms): 963 s on 16 vCPUs (Intel Xeon)."]}